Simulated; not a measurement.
{"formula": "Cs2CaCrI6", "space_group": "C2/m", "property": "relaxed structure and formation energy", "method": {"name": "r²SCAN+U+rVV10 (U = 1 eV on Cr)", "program": "our DFT code", "known_error": "On oxides and halides with a U in our tests, it missed measured formation enthalpies by 0.03 eV per atom and volumes by 2% on average. Its competing phases and elements may have used any of our builds. Put on one zero, their energies agreed within 0.13 meV per atom in nine of ten, but about one magnetic run in fifty ended in another state."}, "notes": ["A learned potential took the relaxation's first steps, and DFT finished it. No distortion of lower symmetry was looked for, except any that an order of spins or orbitals brings, so the crystal may be unstable against one.", "The values with spin–orbit coupling rest on a further run, with no atom moved and the spins started along c. All the others leave it out. In our tests on six compounds, our DFT code and VASP differed by 0.01 eV per atom on average in the coupling's effect on the formation energy.", "The hull is built from a list of measured and predicted phases of these elements, in the same method. Most of those were relaxed by a learned potential and then loosely by DFT, which in a few left the potential's cell as it was.", "The energies of the metals with a U, and of O₂, F₂ and Cl₂, each have a shift that is fitted to measured formation enthalpies.", "A label such as I1 counts that element's sites, in the structure's order.", "The formation energy is relative to bcc Cs, fcc Ca, Cr's fitted energy and solid I₂.", "Our list of phases has no other structure of this formula, so none was compared.", "Its gap is called direct or indirect in the zone of the magnetic cell, which is twice as large as the crystal's primitive cell and folds its bands.", "In our tests on five chlorides and bromides, the gap in r²SCAN with a U was up to 1.5 eV too narrow.", "r²SCAN+U+rVV10 can choose the wrong magnetic order, or give one to a crystal that really has none.", "With a U, an order of the d orbitals can distort a crystal far more than it really does."], "caution": "Some of these results are doubtful; see the notes after them.", "values": {"formation_energy_eV_per_atom": -1.457, "energy_above_hull_meV_per_atom": 12, "band_gap_eV": 1.06, "gap_is_direct": false, "least_direct_gap_eV": 1.14, "density_g_per_cm3": 4.41, "volume_Å3_per_atom": 42.18, "magnetic_order": "antiferromagnetic", "kind_of_order_is_decided_in_this_method": false, "net_moment_μB_per_formula_unit": 0.0, "formation_energy_with_spin_orbit_eV_per_atom": -1.441, "band_gap_with_spin_orbit_eV": 1.03, "dimensions_of_bonding": 3, "is_polar": false, "nearest_neighbours_Å": {"Cr–I": 2.8, "Ca–I": 3.07, "Cs–I": 3.93}, "neighbours": {"Cs": "10 I at 3.93 to 4.52 Å [2 more I at 4.82 Å]", "Ca": "6 I (2 at 3.07 and 4 at 3.09 Å) [CaI₆ octahedron, angles 81 to 99°]", "Cr": "6 I (4 at 2.80 and 2 at 3.20 Å) [CrI₆ octahedron, uneven bonds]", "I1": "1 Ca at 3.07 Å, 1 Cr at 3.20 Å and 4 Cs (1 at 3.93, 2 at 4.07 and 1 at 4.52 Å)", "I2": "1 Cr at 2.80 Å, 1 Ca at 3.09 Å and 3 Cs (1 at 3.97, 1 at 4.08 and 1 at 4.17 Å)"}, "shortest_distances_of_other_pairs_Å": {"Ca–Cr": 3.64}, "lowest_mixture_of_other_formulas": [{"formula": "CsCaI3", "space_group": "Pnma", "share_of_atoms": 0.5, "formation_energy_eV_per_atom": -1.859, "structure_is_from": "the Materials Project"}, {"formula": "CsCrI3", "space_group": "Pbcn", "share_of_atoms": 0.5, "formation_energy_eV_per_atom": -1.079, "structure_is_from": "the Materials Project"}], "energy_above_that_mixture_meV_per_atom": 12}, "structure": {"cell": {"a": 14.348, "b": 8.091, "c": 7.286, "beta": 94.18}, "sites": [["Cs", "4i", 0.3269, 0, 0.2644], ["Ca", "2a", 0, 0, 0], ["Cr", "2c", 0, 0, 0.5], ["I", "4i", 0.1781, 0, 0.7901], ["I", "8j", 0.0804, 0.2466, 0.2935]], "relaxed_in": "r²SCAN+U+rVV10 (U = 1 eV on Cr)", "before_relaxation": {"source": "a calculated one from the Alexandria database", "space_group": "P-3m1", "cell": {"a": 8.41, "c": 7.334}, "sites": [["Cs", "2d", "1/3", "2/3", 0.274], ["Ca", "1a", 0, 0, 0], ["Cr", "1b", 0, 0, 0.5], ["I", "6i", 0.1636, 0.8364, 0.7283]]}}, "notes_on_the_results": {"notes": ["The crystal's relaxation began in space group P-3m1 with 10 atoms in the primitive cell, and didn't keep that symmetry.", "Through its 6 I, Ca shares faces with 2 Cr. Through its 6 I, Cr shares faces with 2 Ca. That count leaves out Cs.", "The magnetic order is undecided, since the lowest states are too close to rank with confidence.", "Occupations of the d shells' natural orbitals, out of 1 for each spin, with U = 1 eV on Cr: Cr, majority 0.99 × 3, 0.98, 0.39 and minority 0.17, 0.08, 0.04, 0.03 × 2.", "The electrons with a U may settle in several states, and this is the lowest that a search found in this cell. The orbitals with a U have less symmetry than the starting structure, and the atoms were free to follow."]}, "run_times": {"relaxation_and_ground_state": ["The learned potential PET-OMat, first guess at the structure, which DFT may not use (10 atoms): 11 s on 4 vCPUs (AMD EPYC).", "Our DFT code, r²SCAN+U+rVV10 single point (10 atoms, 36 k-points, spin-polarised): 1.7 min on 4 vCPUs (Intel Xeon).", "Our DFT code, r²SCAN+U+rVV10 search for the lowest filling of the orbitals, 3 runs (spin-polarised, light settings): from 40 s (10 atoms, 6 k-points) to 7.7 min (10 atoms, 9 k-points) on 4 vCPUs (Intel Xeon), summing to 9.2 min.", "Our DFT code, r²SCAN+U+rVV10 single point, 11 runs (10 atoms, spin-polarised): from 22 s to 52 s (both of those: 36 k-points) on 4 vCPUs (Intel Xeon), summing to 6.1 min.", "Our DFT code, r²SCAN+U+rVV10 single point, 9 runs (spin-polarised, light settings): from 13 s (20 atoms, 9 k-points) to 40 s (40 atoms, 8 k-points) on 16 vCPUs (Intel Xeon), summing to 3.1 min.", "Our DFT code, r²SCAN+U+rVV10 relaxation, 5 runs (spin-polarised): from 34 s (10 atoms, 48 k-points, 2 steps) to 51 s (10 atoms, 96 k-points, 2 steps) on 16 vCPUs (Intel Xeon), summing to 3.5 min.", "Our DFT code, r²SCAN+U+rVV10 single point with band energies, 4 runs (20 atoms, spin-polarised): from 43 s (9 k-points, bands at 12 k-points) to 1.8 min (48 k-points, bands at 39 k-points) on 16 vCPUs (Intel Xeon), summing to 4.6 min.", "Our DFT code, r²SCAN+U+rVV10+SOC single point with band energies (20 atoms, 9 k-points, bands at 12 k-points): 1.7 min on 16 vCPUs (Intel Xeon).", "Together these used 4.6 vCPU-hours."]}}